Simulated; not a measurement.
{"formula": "SmMn7O12", "space_group": "Im-3", "property": "electric field gradients and quadrupole couplings", "method": {"name": "r²SCAN+U (U = 1.7 eV on Mn)", "program": "our DFT code", "known_error": "In our tests on 74 crystals, none a known magnet or with a U, 83 quadrupole couplings lay typically 10% from the measured ones, but small ones can be far off, and in four salts with nearly degenerate d orbitals Fe's Mössbauer splittings were mostly 1.6 to 3 times too large."}, "notes": ["The gradients are for atoms at rest. Vzz is the tensor's principal value of largest size. A coupling is the size of eQVzz/h, for the isotope's tabulated quadrupole moment Q (Stone, IAEA, INDC(NDS)-0833, 2021). A site's number counts its element's sites in the structure's order.", "The gradients are those of the magnetic state, whose order, uneven filling of the orbitals or slight distortion can give a site a gradient or an asymmetry that the structure's symmetry forbids. Where it makes a site's atoms differ, the largest is given. An NQR line leaves out the hyperfine field of that order, which would split it.", "In our tests on five metals of lanthanides with 4f in the core, each relaxed in both codes, our DFT code's and VASP's gradients at atoms other than the lanthanide and Pt differed by up to a quarter, and small ones and their asymmetries by more.", "Any hyperfine field from the 4f moments of Sm is left out.", "The remaining notes are on the crystal's structure and ground state.", "Sm is calculated as trivalent, with its 4f electrons held in the core, so their moment and levels are left out. Its PAW file is pslibrary's, regenerated with an added f projector that was set by agreement with VASP.", "r²SCAN+U can choose the wrong magnetic order, or give one to a crystal that really has none."], "caution": "Some of these results are doubtful; see the notes after them.", "structure": {"cell": {"a": 7.451}, "sites": [["Sm", "2a", 0, 0, 0], ["Mn", "6b", 0, 0.5, 0.5], ["Mn", "8c", 0.25, 0.25, 0.25], ["O", "24g", 0, 0.1742, 0.3062]], "relaxed_in": "r²SCAN+U (U = 1.7 eV on Mn)", "starting_structure": "a calculated one from the Open Quantum Materials Database"}, "values": {"sites": {"Sm": {"Vzz_1e21_V_per_m2": 0.0}, "Mn1": {"Vzz_1e21_V_per_m2": 10.5, "asymmetry": 0.35, "Vzz_axis": "along ⟨100⟩", "isotope": "55Mn", "quadrupole_coupling_size_MHz": 83.5, "highest_NQR_line_MHz": 24.5}, "Mn2": {"Vzz_1e21_V_per_m2": -0.34, "asymmetry": 0.0, "Vzz_axis": "along ⟨111⟩", "isotope": "55Mn", "quadrupole_coupling_size_MHz": 2.71, "highest_NQR_line_MHz": 0.812}, "O": {"Vzz_1e21_V_per_m2": -6.48, "asymmetry": 0.47, "isotope": "17O", "quadrupole_coupling_size_MHz": 4.01, "highest_NQR_line_MHz": 1.16}}}, "ground_state": {"method": "r²SCAN+U", "program": "our DFT code", "energy_above_hull_meV_per_atom": 27, "magnetic_order_without_4f_moments": "ferromagnetic", "kind_of_order_is_decided_in_this_method": false}, "notes_on_the_results": {"notes": ["By Löwdin's projections, Mn1's d orbitals hold 5.03 electrons, and dxy + dx²−y² − (dxz + dyz)/2 − dz² is −0.20, with z along the axis of Vzz; Mn2's d orbitals hold 5.05 electrons, and dxy + dx²−y² − (dxz + dyz)/2 − dz² is −0.02, with z along the axis of Vzz. These counts move charge from anions to cations, so they compare only between sites with like neighbours, and to about 0.03 electron. A positive imbalance makes Vzz more positive, but uneven p orbitals, which aren't counted, often outweigh it.", "At O, a coarser mesh of k-points may change the gradient by up to a quarter, or by 0.04 × 10²¹ V/m² where it is small.", "The remaining notes are on the crystal's structure and ground state.", "The Mn ions lie on a symmetry axis and, by a rough count from the net moment, may have their d level partly filled, and no run started from a Jahn–Teller distortion that alternates from ion to ion. So r²SCAN+U could have missed a gap that needs such a distortion, or an order of the orbitals or charges.", "The electrons with a U may settle in several states, and this is the lowest that a search found in this cell.", "The crystal comes out as a metal with its U, which suits insulators: a U favours moments, and an order of charges or orbitals that would open a gap can be missed."]}, "run_times": {"this_property": ["Our DFT code, r²SCAN+U single point with electric field gradients, 2 runs (20 atoms, spin-polarised): 21 s (8×8×8 k-mesh) and 27 s (864 k-points) on 16 vCPUs (AMD EPYC).", "Our DFT code, r²SCAN+U single point (20 atoms, 8×8×8 k-mesh, spin-polarised): 25 s on 16 vCPUs (AMD EPYC).", "Together these used 19 vCPU-minutes."]}}